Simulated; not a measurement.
{"formula": "CaMgIrSn", "space_group": "Cmc2_1", "property": "Mössbauer parameters", "of": {"nucleus": "119Sn"}, "method": {"name": "r²SCAN", "program": "dft", "known_error": "In our tests its isomer shifts missed 27 measured ones by 0.12 mm/s on average, and its splittings were typically a quarter off, and too large for tin(II)."}, "notes": ["The parameters are for atoms at rest. Velocities are for the γ ray of 23.87 keV. The splitting has the sign of eQVzz, for the excited level's tabulated quadrupole moment Q of −132 mb (Stone, IAEA, INDC(NDS)-0833, 2021).", "The isomer shift is against CaSnO₃ or SnO₂, from the density at the nucleus by a straight line that is fitted to the measured shifts of 27 sites. How well it ranks similar crystals hasn't been tested.", "Spin–orbit coupling is left out, which can move the gradients at and beside Ir and Sn. In our tests it moved some heavy elements' by next to nothing, and Bi's in Bi₂Se₃ by over half."], "structure": {"cell": {"a": 4.376, "b": 10.303, "c": 7.753}, "sites": [["Ca", "4a", 0, 0.0628, 0], ["Mg", "4a", 0, 0.3432, 0.187], ["Ir", "4a", 0, 0.2175, 0.4923], ["Sn", "4a", 0, 0.3475, 0.7974]], "relaxed_in": "r²SCAN", "starting_structure": "a guess, made by putting other elements into another crystal's structure, and relaxing or resizing it with learned potentials"}, "values": {"sites": {"Sn": {"isomer_shift_mm_per_s": 1.63, "quadrupole_splitting_mm_per_s": -0.59, "Vzz_1e21_V_per_m2": 7.1, "asymmetry": 0.2, "Vzz_axis": "at 70° to its shortest bond (to Ir)"}}}, "ground_state": {"method": "r²SCAN", "program": "dft", "energy_above_hull_meV_per_atom": 0, "magnetic_order": "none"}, "notes_on_the_results": {"notes": ["By Löwdin's projections, Sn's valence shell holds 1.47 s and 3.35 p electrons, of which the p orbital along the axis of Vzz holds 1.16 electrons, and the two across it 1.09 each on average. These counts move charge from anions to cations, so they compare only between sites with like neighbours, and to about 0.03 electron. In our tests an imbalance of under 0.2 electron followed the gradient poorly. In a few test crystals an s electron was worth about +3.6 mm/s of shift, and a p electron −0.4."]}, "run_times": {"this_property": ["r²SCAN single point with electric field gradients, 2 runs (8 atoms): 16 s (1,024 k-points) and 29 s (2,240 k-points) on 16 vCPUs (AMD EPYC).", "r²SCAN single point (8 atoms, 540 k-points): 41 s on 4 vCPUs (AMD EPYC).", "Together these used 15 vCPU-minutes."]}}